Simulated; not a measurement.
{"formula": "SrCuRuO6", "space_group": "C2", "property": "magnetic ground state among collinear orders", "method": {"name": "r²SCAN", "program": "dft", "known_error": "On insulators without a U in our tests, it told rightly whether a magnet has a net moment or is an antiferromagnet in 124 of 135, missed measured ordered moments by 0.4 μB on average, and gave an order to 9 of 22 that really have none. Its competing phases and elements may have used any of our builds. Put on one zero, their energies agreed within 0.13 meV per atom in nine of ten, but about one magnetic run in fifty ended in another state."}, "notes": ["The moments are spins alone, and a site's is that within a sphere whose radius is about 0.4 of its atom's shortest bond. That holds only a third to three quarters of a 4d or 5d ion's spin.", "A label such as O1 counts that element's sites, in the structure's order."], "caution": "Some of these results are doubtful; see the notes after them.", "values": {"magnetic_order": "ferromagnetic", "kind_of_order_is_decided_in_this_method": false, "net_moment_μB_per_formula_unit": 1.0, "magnetisation_T": 0.097, "site_moments_μB": {"Ru": 0.41, "O1": 0.07, "O3": 0.06}, "list_of_orders": [{"order": "parallel spins", "energy_meV_per_magnetic_atom": 0}, {"order": "spins opposed in none of the Ru–Ru pairs at 5.05 Å and all at 5.23 Å", "energy_meV_per_magnetic_atom": 0.6}, {"order": "spins opposed in half of the Ru–Ru pairs at 5.05 Å and none at 5.23 Å", "energy_meV_per_magnetic_atom": 2.8}, {"order": "spins opposed in half of the Ru–Ru pairs at 5.05 Å and half at 5.23 Å", "energy_meV_per_magnetic_atom": 3.1}, {"order": "spins opposed in all of the Ru–Ru pairs at 5.05 Å and none at 5.23 Å", "energy_meV_per_magnetic_atom": 3.7}]}, "structure": {"cell": {"a": 5.398, "b": 8.536, "c": 5.233, "beta": 94.99}, "sites": [["Sr", "2a", 0, 0, 0], ["Cu", "2b", 0, 0.6947, 0.5], ["Ru", "2b", 0, 0.3512, 0.5], ["O", "4c", 0.1151, 0.5367, 0.7014], ["O", "4c", 0.1596, 0.2449, 0.7494], ["O", "4c", 0.193, 0.8477, 0.6678]], "relaxed_in": "r²SCAN", "starting_structure": "a calculated one from the Alexandria database"}, "ground_state": {"method": "r²SCAN", "program": "dft", "energy_above_hull_meV_per_atom": 117}, "notes_on_the_results": {"notes": ["By their coarse meshes of k-points, the list's energies can be several meV off.", "The magnetic order is undecided, since the lowest states are too close to rank with confidence. One of them has opposed spins and no net moment, and the values are for another.", "This is the lowest state found from 12 collinear starts. The list's distances and energies, per Ru, are from rougher runs with fewer k-points, on the structure relaxed from parallel spins. With the full k-points, and relaxed only where that promised a gain, the best other state lies 0.8 meV per Ru higher. The gap depends on the order: in r²SCAN and on the same k-points, another state, with opposed spins and no net moment, has a gap of 0.32 eV. The list leaves out further states, from +3.4 up.", "Without a U, the gap in r²SCAN of a compound with moments on an open d shell can be several times too narrow.", "The ground state leaves out spin–orbit coupling, which is strong on Ru, and can change or remove the moments, and with them the order and any gap."]}}